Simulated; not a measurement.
{"formula": "Sr3Zn2", "space_group": "Immm", "property": "orbital make-up of the electronic states", "method": {"name": "r²SCAN, with Löwdin's projections of the states", "program": "our DFT code", "known_error": "In our tests on 61 crystals, our DFT code and VASP agreed within 0.05 eV on a centre and 1 point on a share nine times in ten, but another choice of orbitals often changes a share by 10 to 60% of itself, and typically moves a centre by 0.1 eV, or by 0.3 for an early metal's d and 0.7 for a metal's p."}, "notes": ["Our DFT code projects the states on free atoms' orbitals, made orthogonal by Löwdin's method, and our own script averages over energy, so counts and shares are approximate.", "A shell's centre is the mean energy of the middle 80% of its filled states, over all its element's atoms, and its marks are the means around their 10% and 90% points. Its count includes its share of the bonds, so a formally empty shell has one too.", "In our tests against measurement (in arXiv:1505.05245 and arXiv:2007.11150), r²SCAN put the d states of Zn and Cd 1.6 to 3.2 eV too high.", "Energies are from the Fermi level, and states are counted down to −17 eV. A shell may have gaps between its marks, so its centre is a mean and needn't be a level. Weight in a distant band can pull a mark far out, and the centre too.", "Densities of states are of both spins, and are converged to about 5%, except beside narrow peaks and in dips. Those at the Fermi level are averaged over about 0.1 eV, so beside a steep edge they take in its tail.", "The rest of the states lies in shells that aren't named, such as most elements' outer s, or in no orbital, as between the atoms. Most metals' empty p shells aren't projected on, so their neighbours' counts and shares take in part of that weight.", "The empty d shell of Sr is projected on for the shares, and not for the counts.", "The d shell of Sr is wide enough to take in part of the neighbours' states, so its weight at the Fermi level can be too high."], "caution": "The crystal's structure or ground state is in some doubt; see the notes after the results.", "values": {"filled_shells": {"Zn 3d": {"electrons_per_atom": 10.0, "centre_eV": -7.33, "lower_mark_eV": -7.6, "upper_mark_eV": -7.1}}, "states_at_the_fermi_level_per_eV_per_atom": 0.93, "mean_states_per_eV_per_atom_in_ranges_from_the_fermi_level": {"−1.5 to 0 eV": 0.58, "−0.3 to 0 eV": 0.78, "0 to 0.3 eV": 1.01, "0 to 1.5 eV": 1.01}, "shares_at_the_fermi_level_percent": {"Sr 4d": 65, "the rest": 35}, "states_at_the_fermi_level_per_eV_per_atom_of_its_element": {"Sr 4d": 1.01, "Zn 3d": 0.005}}, "structure": {"cell": {"a": 4.565, "b": 7.255, "c": 11.125}, "sites": [["Sr", "2a", 0, 0, 0], ["Sr", "4j", 0.5, 0, 0.3071], ["Zn", "4h", 0, 0.175, 0.5]], "relaxed_in": "r²SCAN", "starting_structure": "a calculated one from the Alexandria database"}, "ground_state": {"method": "r²SCAN", "program": "our DFT code", "energy_above_hull_meV_per_atom": 48, "magnetic_order": "none"}, "notes_on_the_results": {"notes": ["Within 1.5 eV of the Fermi level the density of states, per eV and atom and averaged over about 0.1 eV, is highest (1.21) at +0.60 eV. Within 1.5 eV of the Fermi level it is lowest (0.26) at −1.10 eV.", "The remaining notes are on the crystal's structure and ground state.", "Another structure of this formula, one built by analogy with a form of Sr₃Hg₂, in space group P4/mbm, lies 22 meV per atom below the crystal."]}, "run_times": {"this_property": ["Our DFT code, r²SCAN single point with density of states, 2 runs (5 atoms, 9×9×9 k-mesh, 17×17×17 k-mesh for the density of states): 47 to 63 s each on 16 vCPUs (Intel Xeon).", "Of these, the runs added for the analysis of the shells (methods run: r²SCAN) used 17 vCPU-minutes.", "Of these, the runs added for the analysis of the Fermi level (methods run: r²SCAN) used 13 vCPU-minutes.", "A calculation may also rest on runs that weren't added for it."]}}